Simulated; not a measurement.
{"formula": "Ca2AuP", "space_group": "Fm-3m", "property": "spin–orbit splittings at the band edges", "method": {"name": "r²SCAN with spin–orbit coupling", "program": "dft", "known_error": "In our tests on 11 semiconductors with no atom heavier than tellurium, r²SCAN's split-off energies were typically 5% under the measured ones (in Carrier and Wei, arXiv:cond-mat/0403409), while its gaps are usually too narrow, and its spin splittings have had only one test against measurement (Sakano et al., arXiv:1205.3005)."}, "notes": ["The bands, and so the gap, were made self-consistent with spin–orbit coupling, with no atom moved.", "The crystal has an inversion, which with time reversal keeps every level twofold, so no band's spins are split.", "The remaining notes are on the crystal's structure and ground state.", "With spin–orbit coupling a gap in r²SCAN is usually too narrow, so it needn't be nearer the real one than the gap without."], "structure": {"cell": {"a": 7.125}, "sites": [["Ca", "8c", 0.25, 0.25, 0.25], ["Au", "4a", 0, 0, 0], ["P", "4b", 0.5, 0.5, 0.5]], "relaxed_in": "r²SCAN", "starting_structure": "a calculated one from the Alexandria database"}, "values": {"r²SCAN_gap_without_the_coupling_eV": 0.56, "r²SCAN_gap_with_the_coupling_eV": 0.3, "valence_top_at": "L", "conduction_bottom_at": "L", "valence_spin_splitting_meV": 0, "valence_spin_splitting_coefficient_α_eV_Å": 0, "conduction_spin_splitting_meV": 0, "conduction_spin_splitting_coefficient_α_eV_Å": 0}, "ground_state": {"method": "r²SCAN", "program": "dft", "energy_above_hull_meV_per_atom": 89, "magnetic_order": "none"}, "notes_on_the_results": {"notes": ["Without the coupling, neither edge is a threefold level that lies clear of the other bands, so no split-off energy is given.", "The remaining notes are on the crystal's structure and ground state.", "Another structure of this formula, one from Alexandria in space group P2_1/m, lies 68 meV per atom below the crystal.", "At its size, the gap in r²SCAN is typically 20 to 40% too narrow, by our tests, and can be under half the real one."]}, "run_times": {"this_property": ["r²SCAN+SOC single point with band energies (4 atoms, 5×5×5 k-mesh, with a search for the band edges over many further k-points): 4 s on 4 vCPUs (AMD EPYC)."]}}